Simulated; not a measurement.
{"material": "amorphous La₀.₆Hf₀.₄O₁.₇ on GaN", "family": "amorphous insulators on GaN and silicon carbide", "design": {"channel": "GaN", "host": "La", "guest": "Hf", "share": 0.4, "nitrogen": 0}, "what": "one cell of amorphous La₀.₆Hf₀.₄O₁.₇", "formula": "Hf15La22O63", "method": "Quenched from the melt with the learned potential PET-MAD, which also gave the vibrations, and relaxed with its cell in r²SCAN (our DFT code). The gap with vibrations is from one snapshot, so its difference from the gap at rest is noisy. A gap is at Γ. It passes over one filled level for every 20 anions, and up to as many empty ones that are spread over fewer than ten atoms. The optical permittivity is from r²SCAN in VASP.", "check_against_measurements": {"summary": "Barriers for holes were compared with 18 photoemission values from three groups, mostly of simple oxides on GaN. A change of insulator within one group's values was 0.63 eV off, against 1.03 eV for predicting no change, but among the metal oxides alone it was hardly better than predicting no change. Barriers for electrons failed the same check (1.6 eV off, no better than no change), and oxynitrides, the interface's own dipole and the other properties are unchecked.", "properties": {"barrier for holes": {"bar": "missed, with an error in a change of 0.63 eV, where 0.5 was allowed and predicting no change gives 1.03", "least_change_taken_as_resolved": "0.65 eV"}}, "failed": {"barrier for electrons": "an error in a change of 1.63 eV, against a bar of 0.50 and 1.60 for predicting no change"}}, "known_limit": "Against 12 measured cases on GaN and SiC, ten of this method's conduction edges were within about 0.8 eV, as often high as low. MgO's was about 3 eV too low, and that of an oxide of Al and Ti 1.5 eV too high. So a change in the barrier for electrons between insulators was no better than predicting none.", "caveats": ["By our own rule, a cell is partly crystallised if its cations' strongest Bragg peak is over half a perfect crystal's. Glassy ones have 0.15 to 0.4 of it, and some lie between.", "The hybrid's gaps of these glasses can miss those of real films by about 2 eV either way. Silica's is 9.9 eV against a measured 8.9 (Afanas'ev and Stesmans, 2000), and MgO's barriers on GaN are 2.3 eV for holes and 0.1 for electrons, against a measured 1.2 and 2.8 (Supardan and colleagues, 2019)."], "quench_ps": 13.8, "partly_crystallised": false, "density_g_cm3": 7.178, "optical_permittivity_zz": 4.15, "gap_ev": {"r2scan": 4.139, "hse06": 5.164, "dielectric_dependent_pbe0": 5.83, "dielectric_dependent_pbe0_with_vibrations": 5.612}, "cations": {"Hf": {"anions_around": 5.8, "median_bond_angstrom": 2.079}, "La": {"anions_around": 6.773, "median_bond_angstrom": 2.474}}, "largest_force_left_ev_angstrom": 0.027, "structure_from_learned_potential": {"lattice_angstrom": [[11.596, 0.0, 0.0], [0.0, 11.596, 0.0], [0.0, 0.0, 11.596]], "sites_fractional": [["O", 0.4501, 0.5046, 0.7293], ["Hf", 0.9983, 0.1065, 0.3179], ["La", 0.5277, 0.932, 0.5362], ["Hf", 0.0263, 0.486, 0.1454], ["O", 0.8853, 0.5093, 0.2608], ["O", 0.988, 0.427, 0.7893], ["O", 0.3741, 0.148, 0.1637], ["Hf", 0.8914, 0.9057, 0.4933], ["Hf", 0.0038, 0.9766, 0.7258], ["La", 0.7607, 0.169, 0.4893], ["O", 0.7274, 0.8375, 0.5527], ["O", 0.1297, 0.7042, 0.3936], ["Hf", 0.9658, 0.0246, 0.0015], ["La", 0.6643, 0.8297, 0.1454], ["O", 0.9693, 0.2263, 0.4541], ["O", 0.4322, 0.0728, 0.8847], ["O", 0.8867, 0.9799, 0.8507], ["O", 0.3255, 0.8592, 0.9715], ["La", 0.667, 0.4346, 0.6571], ["O", 0.0806, 0.6442, 0.1228], ["La", 0.5, 0.5646, 0.9327], ["Hf", 0.955, 0.6961, 0.9751], ["O", 0.0805, 0.1284, 0.7158], ["O", 0.9064, 0.5216, 0.0214], ["O", 0.6583, 0.702, 0.3184], ["La", 0.9884, 0.6117, 0.6796], ["O", 0.2775, 0.2339, 0.567], ["La", 0.4669, 0.6289, 0.3454], ["O", 0.2984, 0.5383, 0.2569], ["La", 0.0218, 0.8037, 0.2477], ["O", 0.5816, 0.6395, 0.5585], ["O", 0.991, 0.4645, 0.5101], ["La", 0.8232, 0.3762, 0.8971], ["O", 0.1133, 0.0814, 0.9579], ["O", 0.6064, 0.9309, 0.7829], ["O", 0.1345, 0.3902, 0.0531], ["O", 0.415, 0.3786, 0.0057], ["Hf", 0.4107, 0.6493, 0.6295], ["O", 0.2166, 0.8579, 0.211], ["O", 0.3716, 0.5167, 0.5107], ["O", 0.3975, 0.7659, 0.4928], ["La", 0.2017, 0.842, 0.5197], ["La", 0.2249, 0.7633, 0.8328], ["O", 0.3404, 0.9995, 0.5597], ["O", 0.5032, 0.9439, 0.0861], ["O", 0.8093, 0.2769, 0.6835], ["Hf", 0.363, 0.3729, 0.6299], ["O", 0.0822, 0.6286, 0.8655], ["O", 0.8751, 0.7145, 0.8258], ["Hf", 0.7554, 0.2016, 0.1357], ["O", 0.8393, 0.0249, 0.3801], ["O", 0.4956, 0.6591, 0.1345], ["La", 0.7254, 0.5471, 0.1583], ["O", 0.4012, 0.3046, 0.3452], ["O", 0.1993, 0.4336, 0.6615], ["O", 0.7076, 0.0286, 0.1617], ["O", 0.6191, 0.2815, 0.8308], ["O", 0.8535, 0.1692, 0.9942], ["O", 0.5867, 0.1878, 0.0548], ["Hf", 0.9182, 0.382, 0.3763], ["O", 0.3055, 0.6002, 0.9427], ["O", 0.3594, 0.2865, 0.7879], ["O", 0.0494, 0.9583, 0.4151], ["O", 0.1729, 0.922, 0.7264], ["O", 0.4915, 0.0145, 0.3494], ["La", 0.282, 0.0986, 0.7285], ["La", 0.2438, 0.0116, 0.0947], ["La", 0.0268, 0.2993, 0.6392], ["La", 0.1811, 0.5248, 0.4349], ["O", 0.7485, 0.3729, 0.439], ["Hf", 0.4878, 0.898, 0.9119], ["La", 0.1931, 0.4476, 0.8691], ["O", 0.7357, 0.3673, 0.0826], ["Hf", 0.5653, 0.3392, 0.3777], ["O", 0.6837, 0.5335, 0.8392], ["Hf", 0.533, 0.0811, 0.1916], ["O", 0.0318, 0.851, 0.9964], ["O", 0.8809, 0.7577, 0.402], ["Hf", 0.7366, 0.6869, 0.4741], ["O", 0.4409, 0.757, 0.7726], ["O", 0.0829, 0.4066, 0.2932], ["La", 0.2976, 0.3475, 0.1755], ["O", 0.8366, 0.7342, 0.1045], ["O", 0.9945, 0.8315, 0.62], ["O", 0.6231, 0.0907, 0.5995], ["O", 0.5277, 0.3356, 0.5501], ["O", 0.8733, 0.0319, 0.6206], ["O", 0.8012, 0.5984, 0.6104], ["La", 0.7199, 0.0981, 0.7747], ["O", 0.5805, 0.4772, 0.2883], ["O", 0.9852, 0.0066, 0.1735], ["O", 0.2343, 0.6792, 0.6442], ["La", 0.6952, 0.7424, 0.7662], ["La", 0.2927, 0.6947, 0.1234], ["Hf", 0.4837, 0.2413, 0.9225], ["O", 0.8872, 0.2395, 0.2491], ["O", 0.6047, 0.7703, 0.9524], ["O", 0.6348, 0.2093, 0.2886], ["O", 0.1604, 0.1459, 0.277], ["La", 0.3169, 0.13, 0.4003]]}, "structure_after_r2scan": {"lattice_angstrom": [[11.481, -0.052, 0.153], [-0.052, 11.738, -0.335], [0.153, -0.335, 11.583]], "sites_fractional": [["O", 0.4506, 0.5094, 0.7278], ["Hf", 0.9917, 0.1063, 0.3143], ["La", 0.5352, 0.9275, 0.4941], ["Hf", 0.0248, 0.4846, 0.1482], ["O", 0.8826, 0.5056, 0.2669], ["O", 0.9927, 0.4219, 0.788], ["O", 0.357, 0.1589, 0.0984], ["Hf", 0.9038, 0.9239, 0.5146], ["Hf", 0.0204, 0.9957, 0.7573], ["La", 0.7603, 0.1764, 0.5105], ["O", 0.7368, 0.8503, 0.5747], ["O", 0.1413, 0.7099, 0.3858], ["Hf", 0.9113, 0.9913, 0.0073], ["La", 0.6492, 0.8356, 0.1532], ["O", 0.9699, 0.2308, 0.4505], ["O", 0.4309, 0.0721, 0.8742], ["O", 0.8603, 0.9431, 0.8456], ["O", 0.3184, 0.8659, 0.9843], ["La", 0.6668, 0.456, 0.6487], ["O", 0.0802, 0.6408, 0.1311], ["La", 0.5032, 0.5737, 0.9309], ["Hf", 0.9532, 0.6813, 0.9849], ["O", 0.1044, 0.1392, 0.7214], ["O", 0.9062, 0.5128, 0.0269], ["O", 0.64, 0.7528, 0.3521], ["La", 0.9949, 0.5961, 0.69], ["O", 0.282, 0.2355, 0.5548], ["La", 0.474, 0.6229, 0.351], ["O", 0.3047, 0.5371, 0.2595], ["La", 0.0189, 0.8089, 0.2537], ["O", 0.5848, 0.6405, 0.5638], ["O", 0.9949, 0.4619, 0.5115], ["La", 0.8194, 0.3661, 0.8878], ["O", 0.0608, 0.0438, 0.9292], ["O", 0.6083, 0.9318, 0.7981], ["O", 0.1331, 0.3874, 0.0501], ["O", 0.4084, 0.3862, 0.0076], ["Hf", 0.4118, 0.6525, 0.6327], ["O", 0.2082, 0.8722, 0.2086], ["O", 0.3729, 0.511, 0.51], ["O", 0.3995, 0.7614, 0.4986], ["La", 0.1999, 0.8415, 0.5301], ["La", 0.2206, 0.7662, 0.8415], ["O", 0.3433, 0.9931, 0.5414], ["O", 0.5149, 0.9625, 0.0823], ["O", 0.8025, 0.2956, 0.6793], ["Hf", 0.3656, 0.374, 0.627], ["O", 0.0884, 0.621, 0.8747], ["O", 0.8793, 0.6917, 0.8365], ["Hf", 0.7591, 0.1958, 0.1241], ["O", 0.8412, 0.0267, 0.393], ["O", 0.5076, 0.6657, 0.1486], ["La", 0.7277, 0.5396, 0.1547], ["O", 0.4254, 0.2558, 0.3038], ["O", 0.2028, 0.4329, 0.6642], ["O", 0.7636, 0.0105, 0.1113], ["O", 0.6159, 0.2706, 0.8433], ["O", 0.8454, 0.1627, 0.9685], ["O", 0.5909, 0.1834, 0.0534], ["Hf", 0.9212, 0.3789, 0.375], ["O", 0.3069, 0.6117, 0.9548], ["O", 0.3641, 0.2896, 0.7845], ["O", 0.0579, 0.9711, 0.4211], ["O", 0.1877, 0.9303, 0.7398], ["O", 0.4755, 0.0129, 0.3229], ["La", 0.3045, 0.0984, 0.7159], ["La", 0.1973, 0.0144, 0.0817], ["La", 0.0396, 0.2933, 0.6346], ["La", 0.1823, 0.5347, 0.4365], ["O", 0.7493, 0.3631, 0.4328], ["Hf", 0.4817, 0.9031, 0.9182], ["La", 0.2042, 0.4489, 0.8747], ["O", 0.7424, 0.3587, 0.0836], ["Hf", 0.5764, 0.3276, 0.3682], ["O", 0.6843, 0.5237, 0.8415], ["Hf", 0.4994, 0.1121, 0.1822], ["O", 0.0191, 0.8376, 0.0097], ["O", 0.8895, 0.772, 0.4149], ["Hf", 0.7434, 0.7059, 0.4837], ["O", 0.4308, 0.7587, 0.7778], ["O", 0.087, 0.4084, 0.2902], ["La", 0.2861, 0.3446, 0.1761], ["O", 0.821, 0.7249, 0.1097], ["O", 0.0037, 0.8531, 0.635], ["O", 0.6158, 0.0774, 0.5968], ["O", 0.5292, 0.3321, 0.5367], ["O", 0.8885, 0.0555, 0.6418], ["O", 0.8062, 0.6117, 0.6091], ["La", 0.7115, 0.0921, 0.7832], ["O", 0.5904, 0.4713, 0.2959], ["O", 0.9953, 0.0036, 0.1693], ["O", 0.228, 0.6766, 0.6443], ["La", 0.7149, 0.7655, 0.7779], ["La", 0.2931, 0.7037, 0.1391], ["Hf", 0.4731, 0.2397, 0.9302], ["O", 0.8934, 0.2342, 0.2407], ["O", 0.5945, 0.7719, 0.9544], ["O", 0.6456, 0.1913, 0.2765], ["O", 0.1569, 0.1514, 0.2657], ["La", 0.2985, 0.1127, 0.396]]}, "run_times": ["r²SCAN and HSE06 on the channel's crystal in our DFT code (4 atoms): 11 s on 16 vCPUs (Intel Xeon).", "melt, quench and vibrations of the glass with PET-MAD, 6 runs (100 atoms): 1,805 to 3,463 s each on 4 vCPUs (AMD EPYC).", "r²SCAN relaxation of the glass in our DFT code, 6 runs (100 atoms): 272 to 474 s each on 16 vCPUs (AMD EPYC, Intel Xeon).", "levels of the glass in our DFT code, once with HSE06 and twice with dielectric-dependent PBE0, 6 runs (100 atoms): 453 to 999 s each on 16 vCPUs (AMD EPYC, Intel Xeon).", "melt and quench of the insulator on the channel with PET-MAD, 10 runs (277 atoms): 908 to 1,810 s each on 16 vCPUs (AMD EPYC, Intel Xeon).", "r²SCAN relaxation of the stack in our DFT code, 10 runs (367 atoms): 410 to 1,238 s each on 16 vCPUs (AMD EPYC, Intel Xeon)."]}